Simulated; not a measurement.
{"formula": "BaZrO3", "space_group": "R-3c", "property": "band gap under pressure", "method": {"name": "r²SCAN, from cells of slightly less and more volume with the shape and atoms relaxed, at 0 K", "program": "dft", "known_error": "In our tests of r²SCAN on nine mostly stiff crystals without moments, the gap's dE/d ln V was on average 1.0 eV from the measured one and its dE/dP 7 meV per GPa, though a soft crystal's error per GPa can be many times that."}, "notes": ["The remaining notes are on the crystal's structure and ground state.", "The gap in r²SCAN is typically 20 to 30% too narrow, by our tests."], "caution": "Some of these results are doubtful; see the notes after them.", "structure": {"cell": {"a": 5.947, "c": 14.564}, "sites": [["Ba", "6a", 0, 0, 0.25], ["Zr", "6b", 0, 0, 0], ["O", "18e", 0.4921, 0, 0.25]], "relaxed_in": "r²SCAN", "starting_structure": "a calculated one from the Open Quantum Materials Database"}, "values": {"gap_slope_with_pressure_meV_per_GPa": null, "gap_slope_with_log_volume_eV": null, "least_direct_gap_slope_with_log_volume_eV": null, "hydrostatic_bulk_modulus_GPa": 160}, "ground_state": {"method": "r²SCAN", "program": "dft", "energy_above_hull_meV_per_atom": 0, "band_gap_eV": 3.74, "magnetic_order": "none"}, "notes_on_the_results": {"notes": ["With 2% less and more volume (steps of 0.02 in ln V), and the shape and atoms relaxed, the pressure changes by +3.29 and −3.09 GPa, which is a bulk modulus of 160 GPa. Each 1% of volume changes a by 0.33% and c by 0.34%.", "The r²SCAN gap changes by +89 meV when squeezed and by −64 meV when stretched. Those make no single slope. The squeezed side alone gives a dE/d ln V of −4.45 eV and the stretched side −3.22, and neither counts as a result.", "The least direct gap is given no slope, since the cell folds the bands of a smaller one.", "The remaining notes are on the crystal's structure and ground state.", "The crystal's structure is within 0.1 Å of space group Pm-3m."]}, "run_times": {"this_property": ["r²SCAN relaxation in a fixed cell, 5 runs (10 atoms, 7×7×7 k-mesh): from 5 s (1 step) to 18 s (7 steps) on 16 vCPUs, summing to 49 s.", "r²SCAN single point with band energies, 3 runs (10 atoms, 4×4×4 k-mesh, bands at 35 k-points): 8 s each on 4 vCPUs (AMD EPYC), summing to 24 s.", "Together these used 15 vCPU-minutes."]}}